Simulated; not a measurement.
{"formula": "Cs2Cu3HfF12", "space_group": "R-3m", "property": "relaxed structure and formation energy", "method": {"name": "r²SCAN", "program": "dft", "known_error": "On oxides and halides in our tests, it missed measured formation enthalpies by 0.07 eV per atom and volumes by 1% on average. Its competing phases and elements may have used any of our builds. Put on one zero, their energies agreed within 0.13 meV per atom in nine of ten, but about one magnetic run in fifty ended in another state."}, "notes": ["The values with spin–orbit coupling rest on a further run, with no atom moved and the spins started along c. All the others leave it out.", "The hull is built from a list of measured and predicted phases of these elements, in the same method. Most of those were relaxed by a learned potential and then loosely by DFT, which in a few left the potential's cell as it was.", "In our tests the cohesive energies of 22 transition metals missed by 0.4 eV per atom on average, and a compound carries its elements' errors in proportion.", "A label such as F1 counts that element's sites, in the structure's order.", "The formation energy is relative to bcc Cs, fcc Cu, hcp Hf and F₂ molecules.", "r²SCAN can choose the wrong magnetic order, or give one to a crystal that really has none."], "caution": "Some of these results are doubtful; see the notes after them.", "structure": {"cell": {"a": 7.13, "c": 20.55}, "sites": [["Cs", "6c", 0, 0, 0.3955], ["Cu", "9d", 0.5, 0, 0.5], ["Hf", "3a", 0, 0, 0], ["F", "18h", 0.1299, 0.8701, 0.1806], ["F", "18h", 0.1348, 0.8652, 0.9458]], "relaxed_in": "r²SCAN", "before_relaxation": {"source": "a calculated one from the Materials Cloud three-dimensional crystals database, as copied in the data set Massive Atomic Diversity", "space_group": "R-3m", "cell": {"a": 7.125, "c": 20.569}, "sites": [["Cs", "6c", 0, 0, 0.3961], ["Cu", "9d", 0.5, 0, 0.5], ["Hf", "3a", 0, 0, 0], ["F", "18h", 0.1288, 0.8712, 0.1805], ["F", "18h", 0.1345, 0.8655, 0.9462]]}}, "values": {"formation_energy_eV_per_atom": -2.774, "energy_above_hull_meV_per_atom": 1, "cohesive_energy_eV_per_atom": 4.44, "band_gap_eV": 1.29, "gap_is_direct": true, "least_direct_gap_eV": 1.29, "density_g_per_cm3": 4.75, "volume_Å3_per_atom": 16.75, "magnetic_order": "ferrimagnetic", "kind_of_order_is_decided_in_this_method": false, "net_moment_μB_per_formula_unit": 1.0, "formation_energy_with_spin_orbit_eV_per_atom": -2.774, "band_gap_with_spin_orbit_eV": 1.28, "dimensions_of_bonding": 3, "is_polar": false, "nearest_neighbours_Å": {"Cu–F": 1.89, "Hf–F": 2.0, "Cs–F": 3.13}, "neighbours": {"Cs": "15 F at 3.13 to 3.59 Å", "Cu": "6 F (4 at 1.89 and 2 at 2.34 Å) [CuF₆ octahedron, uneven bonds, angles 86 to 94°]", "Hf": "6 F at 2.00 Å [HfF₆ octahedron]", "F1": "2 Cu at 1.89 Å (140° apart) and 2 Cs at 3.13 and 3.50 Å", "F2": "1 Hf at 2.00 Å, 1 Cu at 2.34 Å (Hf–F–Cu 133°) and 3 Cs (1 at 3.43 and 2 at 3.59 Å)"}, "shortest_distances_of_other_pairs_Å": {"Cu–Cu": 3.56, "Cu–Hf": 4.0}, "lowest_mixture_of_other_formulas": [{"formula": "CuF2", "space_group": "P2_1/c", "share_of_atoms": 0.5, "formation_energy_eV_per_atom": -1.833, "structure_is_from": "the Materials Project"}, {"formula": "Cs2HfF6", "space_group": "P-3m1", "share_of_atoms": 0.5, "formation_energy_eV_per_atom": -3.718, "structure_is_from": "the Materials Project"}], "energy_above_that_mixture_meV_per_atom": 1}, "notes_on_the_results": {"notes": ["A learned potential took the relaxation's first steps, and DFT finished it. Its relaxation looked for no distortion of lower symmetry, except any that an order of spins or orbitals brings. A separate calculation of its harmonic phonons, in the same method, gave an imaginary mode. That may mean that the crystal would distort at 0 K, but in a metal or a magnet it can also be only an error of that calculation. These values are for the structure as given.", "Through its 6 F, Cu shares corners with 4 Cu (Cu–F–Cu 140°) and 2 Hf. Through its 6 F, Hf shares corners with 6 Cu. That count leaves out Cs.", "Another structure of this formula, one built by analogy with a form of Cs₂Cu₃ZrF₁₂, in space group P2_1/m, is level with the crystal, and its volume is about 6% smaller.", "The magnetic order is undecided, since the lowest states are too close to rank with confidence.", "The gap depends on the order: in r²SCAN and on the same k-points, another state, with opposed spins and no net moment, has a gap that is 0.17 eV wider.", "A non-collinear magnetic order, of which none was calculated, is likely to be lower.", "In its magnetic order, a distortion shifts atoms by up to 0.02 Å, which is averaged out in the structure that is given.", "The band gap is direct, at the zone-boundary point k = (0, 0, 1.5). Both edges of the gap belong to the minority spin. Here k is in the reciprocal axes of the conventional cell.", "Without a U, the gap in r²SCAN of a compound with moments on an open d shell can be several times too narrow."]}, "run_times": {"relaxation_and_ground_state": ["r²SCAN single point, 4 runs (18 atoms): from 13 s (50 k-points, light settings) to 17 s (4×4×4 k-mesh, spin-polarised, light settings) on 4 vCPUs (AMD EPYC), summing to 61 s.", "r²SCAN single point, 8 runs (spin-polarised): from 12 s (36 atoms, 25 k-points, light settings) to 1.8 min (36 atoms, 100 k-points) on 16 vCPUs (AMD EPYC), summing to 4.3 min.", "r²SCAN relaxation, 3 runs (spin-polarised): from 17 s (18 atoms, 50 k-points, 7 steps) to 53 s (36 atoms, 18 k-points, 6 steps) on 16 vCPUs (AMD EPYC), summing to 89 s.", "r²SCAN single point with band energies, 3 runs (18 atoms, spin-polarised): from 12 s (3×3×3 k-mesh, bands at 14 k-points) to 49 s (200 k-points, bands at 76 k-points) on 16 vCPUs (AMD EPYC), summing to 86 s.", "r²SCAN+SOC single point with band energies (18 atoms, 3×3×3 k-mesh, bands at 14 k-points): 1.7 min on 16 vCPUs (AMD EPYC).", "Together these used 2.5 vCPU-hours."]}}